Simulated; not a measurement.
{"formula": "Ti4Zn3", "space_group": "P6/mmm", "property": "electric field gradients and quadrupole couplings", "method": {"name": "r²SCAN", "program": "dft", "known_error": "In our tests on 74 crystals, none a known magnet or with a U, 83 quadrupole couplings lay typically 10% from the measured ones, but small ones can be far off, and in four salts with nearly degenerate d orbitals Fe's Mössbauer splittings were mostly 1.6 to 3 times too large."}, "notes": ["The gradients are for atoms at rest. Vzz is the tensor's principal value of largest size. A coupling is the size of eQVzz/h, for the isotope's tabulated quadrupole moment Q (Stone, IAEA, INDC(NDS)-0833, 2021). A site's number counts its element's sites in the structure's order.", "The gradients are those of the magnetic state, whose order, uneven filling of the orbitals or slight distortion can give a site a gradient or an asymmetry that the structure's symmetry forbids. Where it makes a site's atoms differ, the largest is given. An NQR line leaves out the hyperfine field of that order, which would split it.", "The remaining notes are on the crystal's structure and ground state.", "r²SCAN can give a metal moments that are too large, or that the real one lacks, and can choose the wrong order."], "caution": "Some of these results are doubtful; see the notes after them.", "structure": {"cell": {"a": 5.046, "c": 4.892}, "sites": [["Ti", "2c", "1/3", "2/3", 0], ["Ti", "2e", 0, 0, 0.2339], ["Zn", "3g", 0.5, 0, 0.5]], "relaxed_in": "r²SCAN", "starting_structure": "a guess, made by putting other elements into another crystal's structure, and relaxing or resizing it with learned potentials"}, "values": {"sites": {"Ti1": {"Vzz_1e21_V_per_m2": 2.06, "asymmetry": 0.0, "isotope": "49Ti", "quadrupole_coupling_size_MHz": 12.3, "highest_NQR_line_MHz": 2.63}, "Ti2": {"Vzz_1e21_V_per_m2": 8.79, "asymmetry": 0.0, "isotope": "49Ti", "quadrupole_coupling_size_MHz": 52.5, "highest_NQR_line_MHz": 11.2}, "Zn": {"Vzz_1e21_V_per_m2": 3.07, "asymmetry": 0.57, "Vzz_axis": "at right angles to c", "isotope": "67Zn", "quadrupole_coupling_size_MHz": 9.06, "highest_NQR_line_MHz": 2.57}}}, "ground_state": {"method": "r²SCAN", "program": "dft", "energy_above_hull_meV_per_atom": 27, "magnetic_order": "ferromagnetic"}, "notes_on_the_results": {"notes": ["At Ti1 and Ti2, a coarser mesh of k-points may change the gradient by up to a quarter, or by 0.04 × 10²¹ V/m² where it is small."]}, "run_times": {"this_property": ["r²SCAN single point with electric field gradients, 2 runs (7 atoms, spin-polarised): 26 s (13×13×13 k-mesh) and 33 s (4,352 k-points) on 16 vCPUs (AMD EPYC)."]}}